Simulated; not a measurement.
{"formula": "IrPdSb", "space_group": "P4/nmm", "property": "band gap", "method": {"name": "HSE06, without phonons or spin–orbit coupling, but for the values that name the coupling", "program": "dft", "known_error": "In our tests HSE06 closed several narrow gaps, of up to 0.3 eV, and an optical one of 0.75 eV. A zero can also be false where the real crystal has a lower symmetry."}, "values": {"band_gap_eV": 0.0, "band_gap_with_spin_orbit_eV": 0.0}, "structure": {"origin_choice": 2, "cell": {"a": 4.076, "c": 6.457}, "sites": [["Ir", "2a", 0.75, 0.25, 0], ["Pd", "2c", 0.25, 0.25, 0.3397], ["Sb", "2c", 0.25, 0.25, 0.741]], "relaxed_in": "r²SCAN", "starting_structure": "a calculated one from the Alexandria database"}, "ground_state": {"method": "r²SCAN", "program": "dft", "energy_above_hull_meV_per_atom": 100, "band_gap_eV": 0.0, "band_gap_with_spin_orbit_eV": 0.0, "magnetic_order": "none"}, "notes_on_the_results": {"notes": ["When HSE06 is made self-consistent with spin–orbit coupling, there is still no gap.", "The remaining notes are on the crystal's structure and ground state.", "Spin–orbit coupling takes the ground state's density of states at the Fermi level from 0.17 to 0.20 per eV per atom."]}, "run_times": {"this_property": ["HSE06 single point with band energies (6 atoms, 245 k-points, bands at 3 k-points): 24 s on 16 vCPUs (AMD EPYC).", "r²SCAN+SOC single point with band energies (6 atoms, 256 k-points, with a search for the band edges over many further k-points): 16 s on 16 vCPUs (Intel Xeon).", "HSE06+SOC single point with band energies (6 atoms, 245 k-points, bands at 3 k-points): 94 s on 16 vCPUs (AMD EPYC).", "Together these used 36 vCPU-minutes."]}}